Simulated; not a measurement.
{"formula": "LaFeBN", "space_group": "P4/nmm", "property": "Bader charges", "method": {"name": "r²SCAN, with Bader's analysis of the density", "program": "our DFT code", "known_error": "In our tests on over 100 crystals, our DFT code's and VASP's mean charges of an element differed by 0.01 e in the median, and by about 0.3 e at most, in perchlorates, where our DFT code's match a calculation with all the electrons."}, "notes": ["A Bader charge is not an oxidation state: in a salt it's usually smaller, and in an alloy it also counts how the atoms share the space.", "Our own script averages the atoms' charges, and gives any maximum of the density on a bond between two like atoms of a non-metal or metalloid to those atoms.", "Electrons between the atoms, as in an electride, count as an atom's unless the density has a maximum there.", "The remaining notes are on the crystal's structure and ground state.", "r²SCAN can give a metal moments that are too large, or that the real one lacks, and can choose the wrong order.", "r²SCAN puts the magnetic metals Cr, Fe and Co too low in energy beside many of their compounds, so this crystal's energy above the hull may be too high."], "values": {"mean_charges_e": {"La": 1.72, "Fe": 0.12, "B": 0.2, "N": -2.05}, "mean_basin_volumes_Å3": {"La": 18.5, "Fe": 12.8, "B": 8.1, "N": 14.1}}, "structure": {"origin_choice": 2, "cell": {"a": 3.652, "c": 8.02}, "sites": [["La", "2c", 0.25, 0.25, 0.3283], ["Fe", "2a", 0.75, 0.25, 0], ["B", "2c", 0.25, 0.25, 0.8348], ["N", "2c", 0.25, 0.25, 0.6539]], "relaxed_in": "r²SCAN", "starting_structure": "a calculated one from the Alexandria database"}, "ground_state": {"method": "r²SCAN", "program": "our DFT code", "energy_above_hull_meV_per_atom": 83, "magnetic_order": "antiferromagnetic"}, "run_times": {"this_property": ["Our DFT code, r²SCAN single point with Bader charges (16 atoms, 392 k-points, spin-polarised): 26 s on 16 vCPUs (AMD EPYC)."]}}